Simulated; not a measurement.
{"formula": "BaCl2", "space_group": "Fm-3m", "property": "surface energy and band edges", "of": {"face": "(1 1 0)", "termination": "half a plane of BaCl2, with BaCl2 at 2.58 Å beneath it as cut"}, "method": {"name": "r²SCAN+rVV10 on a slab, with HSE06 for the band edges that are marked so", "program": "dft", "known_error": "In our tests on ten faces, ionisation energies were on average 0.4 eV off in HSE06 and 0.8 in r²SCAN, and up to 1.1 and 1.7 too low (MgO), and seven faces' affinities 0.3 and 0.4 eV off on average, and up to 0.9 and 1.2; the surface energy is untested."}, "notes": ["The band edges are the crystal's own, and leave out the face's states in the gap.", "The cut leaves half of one plane on each side, and a face that ends in a whole plane can have very different values.", "The cut breaks 10.6 Ba–Cl (3.16 Å) bonds per nm², for the two new faces together.", "The slab is bare and stoichiometric. A learned potential (PET-OMat) chose its cut and starting positions, from which r²SCAN+rVV10 relaxed it, with its middle held. A reconstruction may have been missed.", "The remaining notes are on the crystal's structure and ground state.", "A real form can lie above another if it is made at high pressure or temperature. DFT can also misrank two forms, as r²SCAN puts rutile above anatase, and hcp Co above bcc.", "The gap of a halide in r²SCAN+rVV10 is typically 25 to 35% too narrow, by our tests."], "structure": {"cell": {"a": 7.291}, "sites": [["Ba", "4a", 0, 0, 0], ["Cl", "8c", 0.25, 0.25, 0.25]], "relaxed_in": "r²SCAN+rVV10", "starting_structure": "a measured one from the Crystallography Open Database", "slab": {"atoms": 48, "thickness_A": 20.6, "surface_cell": {"a": 5.16, "b": 14.58, "gamma": 90.0}}}, "values": {"surface_energy_J_per_m2": 0.37, "ionisation_energy_eV": 6.97, "electron_affinity_eV": 0.99, "ionisation_energy_hse06_eV": 7.53, "electron_affinity_hse06_eV": 0.61, "gap_at_face_eV": 5.8, "filled_surface_states_above_valence_top_eV": 0.18, "tensile_surface_stress_averaged_over_directions_N_per_m": 0.4, "outer_atoms_move_out_from_slab_middle_A": {"Ba": -0.26, "Cl": -0.01}}, "ground_state": {"method": "r²SCAN+rVV10", "program": "dft", "energy_above_hull_meV_per_atom": 15, "magnetic_order": "none"}, "notes_on_the_results": {"notes": ["Another cut of this face gives 0.39 J/m².", "The remaining notes are on the crystal's structure and ground state.", "The crystal lies 15 meV per atom above another structure of this formula, a measured one (COD 1528836) in space group Pnma."]}, "run_times": {"this_property": ["The learned potential PET-OMat, first guess at the structure, which DFT may not use (3 atoms): 8 s on 4 vCPUs (Intel Xeon).", "The learned potential PET-OMat, screening and relaxations of candidate slabs, 3 runs (at most 128 atoms): from 26 s (1 face) to 85 s (8 faces) on 16 vCPUs (Intel Xeon), summing to 2.3 min.", "r²SCAN+rVV10 relaxation in a fixed cell, 3 runs (cell with vacuum): from 32 s (12 atoms, 16 k-points, 4 steps) to 1.9 min (36 atoms, 8 k-points, 5 steps) on 4 vCPUs, summing to 4.3 min.", "r²SCAN+rVV10 relaxation in a fixed cell, 5 runs (cell with vacuum): from 8 s (18 atoms, 16 k-points, 2 steps) to 37 s (48 atoms, 8 k-points, 4 steps) on 16 vCPUs (AMD EPYC), summing to 92 s.", "r²SCAN+rVV10 single point, 11 runs: from 5 s (3 atoms, 96 k-points) to 30 s (24 atoms, 12 k-points, cell with vacuum) on 4 vCPUs, summing to 2.5 min.", "r²SCAN+rVV10 single point, 5 runs (cell with vacuum): from 11 s (27 atoms, 9 k-points) to 21 s (48 atoms, 8 k-points) on 16 vCPUs (AMD EPYC), summing to 83 s.", "r²SCAN+rVV10 single point with band energies, 4 runs (cell with vacuum): from 11 s (18 atoms, 16 k-points, bands at 12 k-points) to 49 s (48 atoms, 8 k-points, bands at 18 k-points) on 16 vCPUs (AMD EPYC), summing to 1.9 min.", "r²SCAN+rVV10 single point with band energies (3 atoms, 4×4×4 k-mesh, bands at 1 k-point): 5 s on 4 vCPUs (AMD EPYC).", "HSE06 single point with band energies (3 atoms, 4×4×4 k-mesh, bands at 2 k-points): 6 s on 16 vCPUs (AMD EPYC).", "HSE06 single point, 4 runs (cell with vacuum): from 11 s (12 atoms, 9 k-points) to 46 s (27 atoms, 9 k-points) on 16 vCPUs (AMD EPYC), summing to 1.9 min.", "Together these used 2.9 vCPU-hours.", "These runs were for 4 cuts of its faces together."]}}